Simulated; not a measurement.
{"formula": "CoSi2", "space_group": "Cmce", "property": "surface energy and work function", "of": {"face": "(2 0 1)", "termination": "Si, with Co2Si2 at 0.34 Å beneath it as cut"}, "method": {"name": "r²SCAN on a slab", "program": "dft", "known_error": "In our r²SCAN tests, work functions were 0.2 eV too low on average and up to 0.7 (37 faces of 16 crystals), and five elements' mean surface energies within 21% of measurement; compounds' are untested."}, "notes": ["The slab has no spin, so any moment that Co would take up at the face is left out.", "The surface stress is rough: in our test on one face of a metal, it went from 0.8 to 1.9 N/m with the mesh and the thickness.", "The cut breaks 20.2 Co–Si (2.31 to 2.35 Å), 17.7 Si–Si (2.40 to 2.67 Å) and 2.5 Co–Co (2.45 Å) bonds per nm², for the two new faces together.", "The slab is bare and stoichiometric. A learned potential (PET-OMat) chose its cut and starting positions, from which r²SCAN relaxed it. A reconstruction may have been missed, and no other thickness was tried.", "The remaining notes are on the crystal's structure and ground state.", "r²SCAN puts the magnetic metals Cr, Fe and Co too low in energy beside many of their compounds, so one that has been made can seem unstable, most of all where that element is among its competing phases."], "structure": {"cell": {"a": 10.325, "b": 5.329, "c": 5.329}, "sites": [["Co", "8d", 0.1187, 0, 0], ["Si", "8e", 0.25, 0.2459, 0.25], ["Si", "8f", 0, 0.1594, 0.3405]], "relaxed_in": "r²SCAN", "starting_structure": "a calculated one from the Alexandria database", "slab": {"atoms": 36, "thickness_A": 11.1, "surface_cell": {"a": 5.33, "b": 7.88, "gamma": 70.2}}}, "values": {"surface_energy_J_per_m2": 1.78, "work_function_eV": 5.02, "tensile_surface_stress_averaged_over_directions_N_per_m": 1.5, "outer_atoms_move_out_from_slab_middle_A": {"Si": -0.17}}, "measured": ["Measured on CoSi2 (Fm-3m): work function 4.4 eV (approximate mid-value of reported values).", "Measured on CoSi2 (Fm-3m): work function 4.4 eV.", "Measured on CoSi2 (Fm-3m): work function 4.55 eV (polycrystal)."], "ground_state": {"method": "r²SCAN", "program": "dft", "energy_above_hull_meV_per_atom": 61, "magnetic_order": "none"}, "notes_on_the_results": {"notes": ["The remaining notes are on the crystal's structure and ground state.", "The crystal lies 61 meV per atom above another structure of this formula, a measured one (COD 1008148) in space group Fm-3m."]}, "run_times": {"this_property": ["The learned potential PET-OMat, first guess at the structure, which DFT may not use (12 atoms): 13 s on 4 vCPUs (AMD EPYC).", "The learned potential PET-OMat, screening and relaxations of candidate slabs, 4 runs (at most 112 atoms): from 50 s (1 face) to 6.9 min (14 faces) on 16 vCPUs (AMD EPYC), summing to 10 min.", "r²SCAN relaxation in a fixed cell, 6 runs (cell with vacuum): from 24 s (24 atoms, 49 k-points, 5 steps) to 73 s (48 atoms, 28 k-points, 5 steps) on 16 vCPUs (AMD EPYC), summing to 4.5 min.", "r²SCAN single point, 11 runs: from 13 s (12 atoms, 1,573 k-points) to 64 s (48 atoms, 66 k-points, cell with vacuum) on 16 vCPUs (AMD EPYC), summing to 6.4 min.", "Together these used 5.7 vCPU-hours.", "These runs were for 6 cuts of its faces together."]}}